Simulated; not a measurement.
{"formula": "VW2Cr", "space_group": "P4/mmm", "property": "orbital make-up of the electronic states", "method": {"name": "r²SCAN, with Löwdin's projections of the states", "program": "our DFT code", "known_error": "In our tests on 61 crystals, our DFT code and VASP agreed within 0.05 eV on a centre and 1 point on a share nine times in ten, but another choice of orbitals often changes a share by 10 to 60% of itself, and typically moves a centre by 0.1 eV, or by 0.3 for an early metal's d and 0.7 for a metal's p."}, "notes": ["Our DFT code projects the states on free atoms' orbitals, made orthogonal by Löwdin's method, and our own script averages over energy, so counts and shares are approximate.", "A shell's centre is the mean energy of the middle 80% of its filled states, over all its element's atoms, and its marks are the means around their 10% and 90% points. Its count includes its share of the bonds, so a formally empty shell has one too.", "Energies are from the Fermi level, and states are counted down to −17 eV. A shell may have gaps between its marks, so its centre is a mean and needn't be a level. Weight in a distant band can pull a mark far out, and the centre too.", "Densities of states are of both spins, and are converged to about 5%, except beside narrow peaks and in dips. Those at the Fermi level are averaged over about 0.1 eV, so beside a steep edge they take in its tail.", "The rest of the states lies in shells that aren't named, such as most elements' outer s, or in no orbital, as between the atoms. Most metals' empty p shells aren't projected on, so their neighbours' counts and shares take in part of that weight.", "These states are calculated without spin–orbit coupling, which would split W 5d.", "The remaining notes are on the crystal's structure and ground state.", "r²SCAN puts the magnetic metals Cr, Fe and Co too low in energy beside many of their compounds, so one that has been made can seem unstable, most of all where that element is among its competing phases."], "values": {"filled_shells": {"V 3d": {"electrons_per_atom": 3.9, "centre_eV": -1.9, "lower_mark_eV": -4.1, "upper_mark_eV": -0.6}, "W 5d": {"electrons_per_atom": 4.9, "centre_eV": -2.62, "lower_mark_eV": -4.5, "upper_mark_eV": -0.9}, "Cr 3d": {"electrons_per_atom": 5.2, "centre_eV": -2.03, "lower_mark_eV": -4.1, "upper_mark_eV": -0.7}}, "states_at_the_fermi_level_per_eV_per_atom": 0.39, "mean_states_per_eV_per_atom_in_ranges_from_the_fermi_level": {"−1.5 to 0 eV": 1.17, "−0.3 to 0 eV": 0.44, "0 to 0.3 eV": 0.44, "0 to 1.5 eV": 0.65}, "shares_at_the_fermi_level_percent": {"Cr 3d": 28, "W 5d": 27, "V 3d": 26, "the rest": 20}, "states_at_the_fermi_level_per_eV_per_atom_of_its_element": {"V 3d": 0.4, "W 5d": 0.21, "Cr 3d": 0.43}}, "structure": {"cell": {"a": 4.295, "c": 3.039}, "sites": [["V", "1a", 0, 0, 0], ["W", "2e", 0, 0.5, 0.5], ["Cr", "1c", 0.5, 0.5, 0]], "relaxed_in": "r²SCAN", "starting_structure": "a calculated one from the Alexandria database"}, "ground_state": {"method": "r²SCAN", "program": "our DFT code", "energy_above_hull_meV_per_atom": 86, "magnetic_order": "none"}, "notes_on_the_results": {"notes": ["Within 1.5 eV of the Fermi level the density of states, per eV and atom and averaged over about 0.1 eV, is highest (1.76) at −1.25 eV. It stays above half of that from −2.73 to −0.48 eV, which reaches beyond those 1.5 eV. Within 1.5 eV of the Fermi level it is lowest (0.36) at +0.65 eV."]}, "run_times": {"this_property": ["Our DFT code, r²SCAN single point with density of states (4 atoms, 768 k-points, 4,950-point k-mesh for the density of states): 18 s on 4 vCPUs (AMD EPYC)."]}}